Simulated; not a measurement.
{"formula": "Rh2SbO6", "space_group": "P4_2/mnm", "property": "relaxed structure and formation energy", "method": {"name": "r²SCAN", "program": "dft", "known_error": "On oxides and halides in our tests, it missed measured formation enthalpies by 0.07 eV per atom and volumes by 1% on average. Its competing phases and elements may have used any of our builds. Put on one zero, their energies agreed within 0.13 meV per atom in nine of ten, but about one magnetic run in fifty ended in another state."}, "notes": ["A learned potential took the relaxation's first steps, and DFT finished it. No distortion of lower symmetry was looked for, except any that an order of spins or orbitals brings, so the crystal may be unstable against one.", "The values with spin–orbit coupling rest on a further run, with no atom moved and the spins started along c. All the others leave it out.", "The hull is built from a list of measured and predicted phases of these elements, in the same method. Most of those were relaxed by a learned potential and then loosely by DFT, which in a few left the potential's cell as it was.", "In our tests the cohesive energies of 22 transition metals missed by 0.4 eV per atom on average, and a compound carries its elements' errors in proportion.", "A label such as O1 counts that element's sites, in the structure's order.", "The formation energy is relative to fcc Rh, rhombohedral Sb and O₂ molecules.", "Our list of phases has no other structure of this formula, so none was compared.", "Without a U, r²SCAN can turn an insulating oxide or halide with moments into a metal.", "r²SCAN can give a metal moments that are too large, or that the real one lacks, and can choose the wrong order."], "caution": "Some of these results are doubtful; see the notes after them.", "structure": {"cell": {"a": 4.571, "c": 9.368}, "sites": [["Rh", "4e", 0, 0, 0.3322], ["Sb", "2a", 0, 0, 0], ["O", "4f", 0.3071, 0.3071, 0], ["O", "8j", 0.3063, 0.3063, 0.3341]], "relaxed_in": "r²SCAN", "before_relaxation": {"source": "a calculated one from the Alexandria database", "space_group": "P4_2/mnm", "cell": {"a": 4.63, "c": 9.508}, "sites": [["Rh", "4e", 0, 0, 0.3322], ["Sb", "2a", 0, 0, 0], ["O", "4f", 0.3084, 0.3084, 0], ["O", "8j", 0.3067, 0.3067, 0.3337]]}}, "values": {"formation_energy_eV_per_atom": -1.182, "energy_above_hull_meV_per_atom": 6, "cohesive_energy_eV_per_atom": 4.57, "band_gap_eV": 0.0, "states_at_fermi_level_per_eV_per_atom": 0.21, "unenhanced_sommerfeld_coefficient_mJ_per_K2_per_mol_of_atoms": 0.48, "density_g_per_cm3": 7.19, "volume_Å3_per_atom": 10.87, "magnetic_order": "ferromagnetic", "kind_of_order_is_decided_in_this_method": true, "net_moment_μB_per_formula_unit": 1.0, "formation_energy_with_spin_orbit_eV_per_atom": -1.181, "band_gap_with_spin_orbit_eV": 0.0, "states_at_fermi_level_with_spin_orbit_per_eV_per_atom": 0.22, "dimensions_of_bonding": 3, "is_polar": false, "nearest_neighbours_Å": {"Rh–O": 1.98, "Sb–O": 1.99}, "neighbours": {"Rh": "6 O (2 at 1.98, 2 at 2.00 and 2 at 2.01 Å) [RhO₆ octahedron, angles 77 to 103°]", "Sb": "6 O (2 at 1.99 and 4 at 2.00 Å) [SbO₆ octahedron, angles 78 to 102°]", "O1": "1 Sb at 1.99 Å and 2 Rh at 2.01 Å", "O2": "2 Rh at 1.98 and 2.00 Å and 1 Sb at 2.00 Å"}, "shortest_distances_of_other_pairs_Å": {"Rh–Sb": 3.11, "Rh–Rh": 3.14}, "lowest_mixture_of_other_formulas": [{"formula": "RhSbO4", "space_group": "I4_1md", "share_of_atoms": 0.667, "formation_energy_eV_per_atom": -1.304, "structure_is_from": "the Materials Project"}, {"formula": "RhO2", "space_group": "P4_2/mnm", "share_of_atoms": 0.333, "formation_energy_eV_per_atom": -0.956, "structure_is_from": "the Materials Project"}], "energy_above_that_mixture_meV_per_atom": 6}, "notes_on_the_results": {"notes": ["The states at the Fermi level are averaged over about 0.1 eV. Its bands overlap so little that this average may be what gives it most of them, so they and the Sommerfeld coefficient are only rough.", "Through its 6 O, Rh shares edges with 1 Rh and 1 Sb, and corners with 4 Rh (Rh–O–Rh 128°) and 4 Sb. Through its 6 O, Sb shares edges with 2 Rh, and corners with 8 Rh.", "The relaxed crystal is itself among the listed phases, one from Alexandria.", "It has no gap, as the valence and conduction bands overlap, by at least 0.12 eV.", "With spin–orbit coupling it has no gap, as the valence and conduction bands, of both spins together, overlap by at least 0.09 eV. Without it there is none, as they overlap by at least 0.12 eV. The two overlaps come from different k-points, so a change in them needn't all be the coupling's."]}, "run_times": {"relaxation_and_ground_state": ["The learned potential PET-MAD, first guess at the structure, which DFT may not use (18 atoms): 15 s on 4 vCPUs (AMD EPYC).", "r²SCAN single point, 7 runs (18 atoms): from 10 s (150 k-points, light settings) to 33 s (150 k-points, spin-polarised, light settings) on 4 vCPUs (AMD EPYC), summing to 2.6 min.", "r²SCAN single point, 13 runs (spin-polarised): from 8 s (18 atoms, 486 k-points) to 39 s (18 atoms, 512 k-points) on 16 vCPUs, summing to 3.9 min.", "r²SCAN relaxation, 10 runs (spin-polarised): from 16 s (18 atoms, 192 k-points, 5 steps) to 2.0 min (72 atoms, 128 k-points, 2 steps) on 16 vCPUs (AMD EPYC), summing to 9.4 min.", "r²SCAN single point with band energies, 5 runs (18 atoms, 512 k-points, spin-polarised): from 15 s (bands at 121 k-points) to 45 s (bands at 366 k-points) on 16 vCPUs (AMD EPYC), summing to 1.9 min.", "r²SCAN single point with density of states (18 atoms, 147 k-points, 1,176-point k-mesh for the density of states, spin-polarised): 14 s on 16 vCPUs (AMD EPYC).", "r²SCAN+SOC single point with density of states (18 atoms, 147 k-points, 1,176-point k-mesh for the density of states): 50 s on 16 vCPUs (AMD EPYC).", "r²SCAN+SOC single point with band energies (18 atoms, 147 k-points, bands at 21 k-points): 22 s on 16 vCPUs (AMD EPYC).", "Together these used 4.6 vCPU-hours."]}}